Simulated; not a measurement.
{"formula": "CaLa2YFe", "space_group": "P4/mmm", "property": "plasma frequency and Fermi velocity", "method": {"name": "r²SCAN", "program": "The DFT code and BoltzTraP2 26.3.1", "known_error": "In our tests on 28 metals, its plasma frequencies missed the measured ones by 13% in the median and were mostly too high, most of all in the magnets Fe and FeSn, at 1.7 and 2.6 times the measured."}, "notes": ["BoltzTraP2 interpolated the bands from 168 irreducible k-points. The sums over the Fermi surface are at 300 K, without spin–orbit coupling. The plasma frequency is Drude's, unscreened. All electrons are taken to have one mean free path λ, which isn't calculated. Correlations that make electrons heavier are left out.", "These are the figures of the magnetic order that is given, and can change much with that order.", "The remaining notes are on the crystal's structure and ground state.", "r²SCAN puts the magnetic metals Cr, Fe and Co too low in energy beside many of their compounds, so one that has been made can seem unstable, most of all where that element is among its competing phases.", "r²SCAN can give a metal moments that are too large, or that the real one lacks, and can choose the wrong order."], "structure": {"cell": {"a": 5.443, "c": 5.681}, "sites": [["Ca", "1a", 0, 0, 0], ["La", "2e", 0, 0.5, 0.5], ["Y", "1c", 0.5, 0.5, 0], ["Fe", "1d", 0.5, 0.5, 0.5]], "relaxed_in": "r²SCAN", "starting_structure": "a calculated one from the Alexandria database"}, "values": {"plasma_frequency_eV": 2.05, "rms_fermi_velocity_1e5_m_per_s": 2.49, "resistivity_times_mean_free_path_1e-16_ohm_m2": 31.8, "lowest_plasma_frequency_eV": 1.74, "highest_plasma_frequency_eV": 2.56, "resistivity_times_mean_free_path_along_best_axis_1e-16_ohm_m2": 21.2, "resistivity_times_mean_free_path_along_worst_axis_1e-16_ohm_m2": 42.4}, "ground_state": {"method": "r²SCAN", "program": "dft", "energy_above_hull_meV_per_atom": 169, "magnetic_order": "antiferromagnetic"}, "notes_on_the_results": {"notes": ["The plasma frequency is 1.74 eV in the ab plane and 2.56 along c, with a root mean square of 2.05. On their own k-mesh, these sums have 0.87 states per eV and atom at the Fermi level.", "The resistivity times λ is 42.4 × 10⁻¹⁶ Ω m² in the ab plane and 21.2 along c, with a harmonic mean of 31.8."]}, "run_times": {"this_property": ["r²SCAN single point with band energies, 5 runs (10 atoms, 300 k-points, spin-polarised): from 27 s (bands at 36 k-points) to 87 s (bands at 320 k-points) on 16 vCPUs (Intel Xeon), summing to 4.5 min.", "BoltzTraP2, band interpolation and Boltzmann transport, 3 runs (10 atoms, 16 bands): from 4 s (36 irreducible k-points) to 4 s (168 irreducible k-points) on 4 vCPUs (Intel Xeon), summing to 12 s.", "Together these used 73 vCPU-minutes."]}}